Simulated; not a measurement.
{"formula": "Sr3SiO5", "space_group": "P4/ncc", "property": "spin–orbit splittings at the band edges", "method": {"name": "r²SCAN with spin–orbit coupling", "program": "dft", "known_error": "In our tests on 11 semiconductors with no atom heavier than tellurium, r²SCAN's split-off energies were typically 5% under the measured ones (in Carrier and Wei, arXiv:cond-mat/0403409), while its gaps are usually too narrow, and its spin splittings have had only one test against measurement (Sakano et al., arXiv:1205.3005)."}, "notes": ["The bands, and so the gap, were made self-consistent with spin–orbit coupling, with no atom moved.", "The crystal has an inversion, which with time reversal keeps every level twofold, so no band's spins are split.", "The remaining notes are on the crystal's structure and ground state.", "The gap in r²SCAN is typically 20 to 30% too narrow, by our tests."], "caution": "The crystal's structure or ground state is in some doubt; see the notes after the results.", "structure": {"origin_choice": 2, "cell": {"a": 6.956, "c": 10.788}, "sites": [["Sr", "4c", 0.25, 0.25, 0.0088], ["Sr", "8f", 0.0614, 0.9386, 0.25], ["Si", "4b", 0.75, 0.25, 0], ["O", "4c", 0.25, 0.25, 0.2798], ["O", "16g", 0.0911, 0.6521, 0.4079]], "relaxed_in": "r²SCAN", "starting_structure": "a measured one from the Crystallography Open Database"}, "values": {"r²SCAN_gap_without_the_coupling_eV": 4.65, "r²SCAN_gap_with_the_coupling_eV": 4.65, "valence_top_at": "M", "conduction_bottom_at": "Γ", "valence_spin_splitting_meV": 0, "valence_spin_splitting_coefficient_α_eV_Å": 0, "conduction_spin_splitting_meV": 0, "conduction_spin_splitting_coefficient_α_eV_Å": 0}, "ground_state": {"method": "r²SCAN", "program": "dft", "energy_above_hull_meV_per_atom": 6, "magnetic_order": "none"}, "notes_on_the_results": {"notes": ["Without the coupling, neither edge is a threefold level that lies clear of the other bands, so no split-off energy is given.", "The remaining notes are on the crystal's structure and ground state.", "Learned potentials relaxed some other structures of this formula and put them higher, and DFT didn't calculate them, so one may still be lower."]}, "run_times": {"this_property": ["r²SCAN+SOC single point with band energies (36 atoms, 36 k-points, with a search for the band edges): 33 min on 16 vCPUs (Intel Xeon)."]}}